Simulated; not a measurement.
{"formula": "HgUCl4", "space_group": "C2/c", "property": "band gap", "method": {"name": "HSE06, without phonons or spin–orbit coupling", "program": "dft", "known_error": "We have no test on such magnets, and in our tests on four magnetic dioxides of actinides HSE06 missed the measured gap by 0.3 eV on average."}, "notes": ["The least direct gap is taken within one spin.", "HSE06's band edges were sought on its k-mesh, at points where the ground state's bands lie at or near their edges, and where its own levels pointed to a narrower gap. So a place that symmetry doesn't fix is usually taken from those bands, and is only rough.", "Spin–orbit coupling, which is left out, splits a partly filled f shell, and may change this gap markedly.", "Coordinates of k are in the reciprocal axes of the conventional cell.", "The remaining notes are on the crystal's structure and ground state.", "A partly filled 5f shell has several states in r²SCAN, and a calculation can end in one that is up to 0.1 eV per atom above the lowest, with another gap and another ranking of the magnetic orders. In our tests against measurement, r²SCAN bound uranium's fluorides and chlorides too strongly, by 0.06 to 0.24 eV per atom, and most at its highest valences.", "The ground state's moments on uranium are the spins alone, without the orbital moments that spin–orbit coupling brings. The real moments on uranium, and their order, may be quite different, or they may vanish.", "r²SCAN puts the filled 5f levels of uranium too high and the empty ones too low, so the real gap may be much wider than r²SCAN's, as it was by 1.5 to 2 eV in our tests of three dioxides.", "r²SCAN+rVV10 can choose the wrong magnetic order, or give one to a crystal that really has none."], "caution": "The crystal's structure or ground state is in some doubt; see the notes after the results.", "values": {"band_gap_eV": 1.57, "gap_type": "between opposite spins", "valence_top_at": "near k = (1, 0.42, 0)", "conduction_bottom_at": "Γ", "least_direct_gap_eV": 1.58, "least_direct_gap_at": "Γ", "band_gap_with_spin_orbit_eV": null}, "structure": {"cell": {"a": 18.587, "b": 6.192, "c": 7.559, "beta": 113.91}, "sites": [["Hg", "4e", 0, 0.0289, 0.25], ["U", "4c", 0.25, 0.25, 0], ["Cl", "8f", 0.132, 0.4926, 0.8846], ["Cl", "8f", 0.1807, 0.0004, 0.1806]], "relaxed_in": "r²SCAN+rVV10", "starting_structure": "a calculated one from the Alexandria database"}, "ground_state": {"method": "r²SCAN+rVV10", "program": "dft", "energy_above_hull_meV_per_atom": 141, "band_gap_eV": 0.85, "band_gap_with_spin_orbit_eV": 0.72, "magnetic_order": "ferromagnetic", "kind_of_order_is_decided_in_this_method": false}, "notes_on_the_results": {"notes": ["The valence top is in the minority spin, and the conduction bottom in the other.", "HSE06 with spin–orbit coupling isn't set up here for magnets. The change that the coupling makes in r²SCAN+rVV10 would leave a gap of 1.44 eV, but what it does to this partly filled shell there needn't hold in HSE06.", "The remaining notes are on the crystal's structure and ground state.", "The crystal's structure is within 0.1 Å of space group Imma.", "The crystal's strongest bonds, judged by their lengths, formed layers before its relaxation, and now form a three-dimensional network.", "The magnetic order is undecided, since the lowest states are too close to rank with confidence."]}, "run_times": {"this_property": ["HSE06 single point with band energies (12 atoms, 30 k-points, bands at 8 k-points, spin-polarised): 17 min on 16 vCPUs (Intel Xeon).", "HSE06 single point with band energies (12 atoms, 30 k-points, bands at 8 k-points, spin-polarised): 11 min on 32 vCPUs (Intel Xeon).", "PBEsol+U single point, 2 runs (12 atoms, 9 k-points, spin-polarised): 31 s to 4.1 min each on 4 vCPUs (Intel Xeon).", "PBEsol+U search for the lowest filling of the orbitals (12 atoms, 9 k-points, spin-polarised, light settings): 5.8 min on 4 vCPUs (Intel Xeon).", "Together these used 11 vCPU-hours."]}}